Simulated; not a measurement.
{"formula": "BaMg2In2", "space_group": "P4/mmm", "property": "orbital make-up of the electronic states", "method": {"name": "r²SCAN, with Löwdin's projections of the states", "program": "our DFT code", "known_error": "In our tests on 61 crystals, our DFT code and VASP agreed within 0.05 eV on a centre and 1 point on a share nine times in ten, but another choice of orbitals often changes a share by 10 to 60% of itself, and typically moves a centre by 0.1 eV, or by 0.3 for an early metal's d and 0.7 for a metal's p."}, "notes": ["Our DFT code projects the states on free atoms' orbitals, made orthogonal by Löwdin's method, and our own script averages over energy, so counts and shares are approximate.", "A shell's centre is the mean energy of the middle 80% of its filled states, over all its element's atoms, and its marks are the means around their 10% and 90% points. Its count includes its share of the bonds, so a formally empty shell has one too.", "Energies are from the Fermi level, and states are counted down to −17 eV. A shell may have gaps between its marks, so its centre is a mean and needn't be a level. Weight in a distant band can pull a mark far out, and the centre too.", "Densities of states are of both spins, and are converged to about 5%, except beside narrow peaks and in dips. Those at the Fermi level are averaged over about 0.1 eV, so beside a steep edge they take in its tail.", "The rest of the states lies in shells that aren't named, such as most elements' outer s, or in no orbital, as between the atoms. Most metals' empty p shells aren't projected on, so their neighbours' counts and shares take in part of that weight.", "The empty d shell of Ba is projected on for the shares, and not for the counts.", "The d shell of Ba is wide enough to take in part of the neighbours' states, so its weight at the Fermi level can be too high.", "These states are calculated without spin–orbit coupling, which would split Ba 5p and In 5p."], "caution": "The crystal's structure or ground state is in some doubt; see the notes after the results.", "values": {"filled_shells": {"Ba 5p": {"electrons_per_atom": 6.0, "centre_eV": -13.87, "lower_mark_eV": -14.0, "upper_mark_eV": -13.8}, "In 5s": {"electrons_per_atom": 1.5, "centre_eV": -5.41, "lower_mark_eV": -7.1, "upper_mark_eV": -2.3}, "In 5p": {"electrons_per_atom": 3.1, "centre_eV": -1.77, "lower_mark_eV": -5.1, "upper_mark_eV": -0.4}}, "states_at_the_fermi_level_per_eV_per_atom": 0.46, "mean_states_per_eV_per_atom_in_ranges_from_the_fermi_level": {"−1.5 to 0 eV": 0.58, "−0.3 to 0 eV": 0.47, "0 to 0.3 eV": 0.45, "0 to 1.5 eV": 0.45}, "shares_at_the_fermi_level_percent": {"In 5p": 47, "Ba 5d": 28, "In 5s": 5, "the rest": 19}, "states_at_the_fermi_level_per_eV_per_atom_of_its_element": {"Ba 5d": 0.65, "In 5s": 0.055, "In 5p": 0.54}}, "structure": {"cell": {"a": 4.836, "c": 6.474}, "sites": [["Ba", "1a", 0, 0, 0], ["Mg", "2e", 0, 0.5, 0.5], ["In", "2h", 0.5, 0.5, 0.2307]], "relaxed_in": "r²SCAN", "starting_structure": "a calculated one from the Alexandria database"}, "ground_state": {"method": "r²SCAN", "program": "our DFT code", "energy_above_hull_meV_per_atom": 51, "magnetic_order": "none"}, "notes_on_the_results": {"notes": ["Within 1.5 eV of the Fermi level the density of states, per eV and atom and averaged over about 0.1 eV, is highest (0.80) at −0.70 eV. It stays above half of that from −1.53 to +1.03 eV, which reaches beyond those 1.5 eV. Within 1.5 eV of the Fermi level it is lowest (0.30) at +1.15 eV.", "The remaining notes are on the crystal's structure and ground state.", "The crystal lies 51 meV per atom above another structure of this formula, one from the Materials Project in space group I4/mmm."]}, "run_times": {"this_property": ["Our DFT code, r²SCAN single point with density of states, 2 runs (5 atoms, 384 k-points, 1,960-point k-mesh for the density of states): 44 to 85 s each on 4 vCPUs (Intel Xeon).", "Of these, the runs added for the analysis of the shells (methods run: r²SCAN) used 2.9 vCPU-minutes.", "Of these, the runs added for the analysis of the Fermi level (methods run: r²SCAN) used 5.7 vCPU-minutes.", "A calculation may also rest on runs that weren't added for it."]}}